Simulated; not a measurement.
{"formula": "K2UO4", "space_group": "I4/mmm", "property": "point defect", "of": {"defect": "interstitial H"}, "method": {"name": "DD-RSH-CAM supercell at one k-point, with the atoms held where r²SCAN left them after a search in PBEsol, and corrected for its size", "program": "VASP 6.6.1, with our DFT code for the band gap and the permittivities, and pydefect 0.10.1 for the correction"}, "notes": ["Charges from +1 to −1 were calculated, in a supercell of 49 atoms whose images lie 9.5 Å apart. There, at one mean-value k-point, away from Γ, VASP relaxed 13 defect structures with PBEsol, and then, with r²SCAN, the best at each charge that the defect held. A relaxation stops, often at its first step in the second functional, once it is predicted to gain under 4 meV more in the first or 8 meV in the second, and that gain is counted. One that runs out of steps may have up to 50 meV left. The size correction (after Kumagai and Oba) uses a static permittivity of 6.1 to 14.8 by axis.", "Only its likeliest places were calculated, so a lower one may have been missed. Only the nearest neighbours are listed, so longer bonds may be left out.", "The remaining notes are on the crystal's structure and ground state.", "Where empty 5f levels set the gap, that in r²SCAN can be far narrower than a hybrid functional's, and we haven't tested it against measurement.", "With spin–orbit coupling a gap in r²SCAN is usually too narrow, so it needn't be nearer the real one than the gap without."], "caution": "Some of these results are doubtful; see the notes after them.", "structure": {"cell": {"a": 4.34, "c": 13.2}, "sites": [["K", "4e", 0, 0, 0.3491], ["U", "2a", 0, 0, 0], ["O", "4c", 0, 0.5, 0], ["O", "4e", 0, 0, 0.146]], "relaxed_in": "r²SCAN", "starting_structure": "a measured one from the Crystallography Open Database"}, "values": {"host_band_gap_eV": 6.22, "stable_charges": [1, 0], "transition_levels": [{"charges": "+1/0", "above_valence_band_eV": 3.0, "below_conduction_band_eV": 3.22}]}, "ground_state": {"method": "r²SCAN", "program": "our DFT code", "energy_above_hull_meV_per_atom": 0, "magnetic_order": "none"}, "notes_on_the_results": {"notes": ["VASP then ran DD-RSH-CAM on three of the defect's structures and on the perfect cell, with the atoms held. Those are the states that were stable in r²SCAN or might become so, and the hybrid hasn't tested any other charge. The valence-band top is the perfect cell's highest level, moved by r²SCAN's step from its k-point to the true top, and the gap of 6.2 eV is DD-RSH-CAM's by our DFT code. These values leave out spin–orbit coupling, which narrows the ground state's gap by 0.57 eV. DD-RSH-CAM's share of exact exchange falls from 100% at short range to 28% at long range, which is the inverse of the crystal's electronic permittivity, and is half way between at 0.4 Å. Where a band edge is made of f levels, DD-RSH-CAM's gap can be far too wide. In our tests of CeO₂ and ThO₂, whose f shells are empty, it is 5.0 and 7.3 eV, where HSE06 gives 3.6 and 6.1.", "As the Fermi level rises through the gap, the defect's charge goes from +1 to 0. (+1/0) lies 3.00 eV above the valence-band top and 3.22 eV below the conduction-band bottom. No negative state was found to be stable in the gap.", "Counting from the valence-band top, the study from r²SCAN's energies, in HSE06's gap of 3.9 eV, has (+1/0) at 2.45 eV. That puts (+1/0) 1.47 eV below HSE06's conduction-band bottom.", "At a charge of +1, it has 1 O at 0.98 Å. At a charge of 0, with one unpaired electron and 87% of the atoms' spin on one U, it has 1 O at 0.97 Å.", "At a charge of 0, DD-RSH-CAM leaves a force of 1.5 eV/Å, net of any in the perfect cell, on an atom, so that state might gain up to some tenths of an eV by relaxing.", "Much of the conduction-band bottom lies on U, whose 5f levels r²SCAN misplaces, so the defect's levels are less sure than usual."], "on_the_method": {"known_error": "This sort of defect wasn't checked systematically, but donors' levels deeper than 0.1 eV were 0.4 eV from measured ones on average, and anion vacancies' 0.2 eV."}}, "run_times": {"this_property": ["Our DFT code, r²SCAN DFPT permittivity and Born charges with their ground state (7 atoms, 147 k-points, 256-point k-mesh for the field's response in a reduced basis, 576-point k-mesh for the sum of the electric susceptibility): 3.3 min on 4 vCPUs (AMD EPYC).", "Our DFT code, RPA@r²SCAN dielectric matrix at one q-point with its ground state (7 atoms, 9 k-points, 1,116 empty bands, 150 eV screening cutoff): 9 s on 16 vCPUs (AMD EPYC).", "Our DFT code, DD-RSH-CAM single point (7 atoms, 72 k-points): 16 s on 16 vCPUs (AMD EPYC).", "Our DFT code, r²SCAN single point (7 atoms, 72 k-points): 5 s on 4 vCPUs (AMD EPYC).", "Our DFT code, HSE06 single point (7 atoms, 72 k-points): 16 s on 16 vCPUs (AMD EPYC).", "Our DFT code, r²SCAN single point with band energies (7 atoms, 147 k-points, bands at 4 k-points): 8 s on 4 vCPUs (AMD EPYC).", "Our DFT code, r²SCAN DFPT Γ-point phonons, permittivity and Born charges with their ground state (7 atoms, 147 k-points, 256-point k-mesh for the field's response in a reduced basis, 576-point k-mesh for the sum of the electric susceptibility): 1.9 min on 16 vCPUs (AMD EPYC).", "pydefect, finite-size charge corrections, 15 runs: 2 to 3 s each on 4 vCPUs (AMD EPYC), summing to 39 s.", "Its runs, timed or not, include those on the perfect crystal, and the semilocal search for the defect's structures."]}}